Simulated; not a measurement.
{"formula": "LaNiO3", "space_group": "P4/mbm", "property": "magnetic moments under pressure", "method": {"name": "r²SCAN+U (U = 2.4 eV on Ni), from cells of slightly less and more volume with the shape and atoms relaxed, at 0 K", "program": "dft", "known_error": "In our tests of r²SCAN on three strongly magnetic metals, the net moment's fall with pressure was within 12% of the measured one in two of them, but three times too small in YFe₂, and in 29 crystals whose d ln m/d ln V was 1 or more, another meta-GGA found no magnetic order in half, and typically differed by a factor of two in the rest."}, "notes": ["The remaining notes are on the crystal's structure and ground state.", "r²SCAN+U can choose the wrong magnetic order, or give one to a crystal that really has none."], "caution": "The crystal's structure or ground state is in some doubt; see the notes after the results.", "structure": {"cell": {"a": 5.4, "c": 3.882}, "sites": [["La", "2c", 0, 0.5, 0.5], ["Ni", "2a", 0, 0, 0], ["O", "2b", 0, 0, 0.5], ["O", "4g", 0.2155, 0.7155, 0]], "relaxed_in": "r²SCAN+U (U = 2.4 eV on Ni)", "starting_structure": "a calculated one from the Alexandria database"}, "values": {"log_moment_slope_with_log_volume": 1.36, "hydrostatic_bulk_modulus_GPa": 178}, "measured": ["Measured on LaNiO3 (R-3c): bulk modulus 188 GPa (powder, room-temperature measurement)."], "ground_state": {"method": "r²SCAN+U", "program": "dft", "energy_above_hull_meV_per_atom": 15, "magnetic_order": "ferromagnetic"}, "notes_on_the_results": {"notes": ["With 2% less and more volume (steps of 0.02 in ln V), and the shape and atoms relaxed, in the same magnetic order, the pressure changes by +3.70 and −3.42 GPa, which is a bulk modulus of 178 GPa. Each 1% of volume changes a by 0.31% and c by 0.38%.", "The integral of the spin density's size, which is 0.30 μB per atom, changes by −2.68% when squeezed and by +2.78% when stretched, so d ln m/d ln V is 1.36. The net moment doesn't change.", "The remaining notes are on the crystal's structure and ground state.", "The crystal lies 15 meV per atom above another structure of this formula, a measured one (COD 1000308) in space group R-3c.", "The Ni ions lie on a symmetry axis and, by a rough count from the net moment, may have their d level partly filled, and no run started from a Jahn–Teller distortion that alternates from ion to ion. So r²SCAN+U could have missed a gap that needs such a distortion, or an order of the orbitals or charges.", "The crystal comes out as a metal with its U, which suits insulators: a U favours moments, and an order of charges or orbitals that would open a gap can be missed."]}, "run_times": {"this_property": ["r²SCAN+U relaxation in a fixed cell, 7 runs (10 atoms, 784 k-points, spin-polarised): from 12 s (1 step) to 25 s (3 steps) on 16 vCPUs (AMD EPYC), summing to 1.9 min."]}}